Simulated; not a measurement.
{"film": "amorphous In–Ga–Zn oxide (In:Ga:Zn = 2:1:3)", "defect": "an oxygen vacancy", "method": "Plane-wave PAW DFT in VASP 6.6.1, with the potentials In_d, Ga_d_GW, Zn, O and H, at 450 eV, in a periodic amorphous cell of about 72 metal atoms, made self-consistent at the one k-point (¼, ¼, ¼). Each run begins with a rough one in PBEsol, which in a charged cell gives a BRMIX warning, as it starts from neutral atoms. Every run is a single point at a structure that r²SCAN relaxed in our DFT code, in a cell that a learned potential had quenched. A defect's structure is a minimum from a search about one site. It needn't be the lowest there, nor its charge the stable one. The cell has one defect for about 100 O, and a uniform background cancels any charge. Its O are matched to the perfect film's by the least movement, which also names any vacant site, and a distance from the defect is from the nearest of that site and its H. r²SCAN and LAK are meta-GGAs, and HSE06 is a screened hybrid. A hyperfine coupling, as ESR or ENDOR sees it, is between the cell's one unpaired electron and a nucleus, with the atoms at rest, scalar relativity and no spin–orbit coupling. It has an isotropic (Fermi contact) part and a dipolar one, and its principal values include both. The core's polarisation is included for O, and left out for the metals. The nuclear g-factors are 5.586 for ¹H, −0.758 for ¹⁷O, 1.231 for ¹¹⁵In, 1.344 for ⁶⁹Ga and 0.350 for ⁶⁷Zn, from PySCF's table. An atom's spin is that within its own sphere, so the atoms' spins add up to less than one, and H's small sphere holds only about 37% of a neutral H atom's. The spread is the share of the atoms over which the spin lies, by the participation ratio of their spins' sizes. The pattern's standard deviation is that in field of all the ESR lines together, resolved splittings included, from the couplings of all the cell's In, Ga and H, taken as those isotopes, over all directions, at a g of 2 and in a much greater field. It isn't one line's width, and where one nucleus gives most of it, ESR may see separate lines. In, Ga and Zn count as bonded to O within 2.65, 2.35 and 2.5 Å, and to H within 2.45, 2.2 and 2.25, and H to O within 1.3.", "film's_making": "The film is modelled by 7 cubic, periodic and stoichiometric cells of 162 atoms, with no surface and no hydrogen of their own. A learned potential cooled each from a melt, at 10 K/ps from 1,900 to 700 K, at no pressure. 3 more of this film's cells were dropped for beginning to crystallise. r²SCAN relaxed the cells to zero pressure, though a cube keeps a shear stress of about 1 GPa, and aged them: it put a vacancy (neutral, and +2) or a proton at each O, or a hydride beside each metal atom, relaxed, undid that and relaxed again, and kept any form that was over 0.04 eV lower with no O–O or metal–metal bond. A wider search can still find lower ones. A sputtered or ALD film isn't made so, and its structure may differ.", "known_errors": "Such a form is almost never the stable one, and many sites have none. Of about 2,100, 99% lay over the mean of the two neighbouring charges in HSE06, and a neutral H atom by 1.7 to 3.2 eV. In eight small radicals in r²SCAN, each element's largest principal values were on average within 3% of those of PySCF with all electrons. In another, whose spin lies in a p orbital of O, r²SCAN's isotropic part there was 50% too large, and HSE06's 4%. At a Zn with spin in its d shell, the core's term that is left out can exceed the isotropic coupling. In six defects' cells in r²SCAN, four k-points moved the largest isotropic coupling by at most 3%, though in three the gap closed, so a larger cell, which wasn't tried, might not hold the electron so. LAK's and HSE06's values are at r²SCAN's structure, and would differ at their own. No second code has repeated a film.", "lab_check": "Against the largest principal values at ten nuclei, of interstitial Zn in ZnSe, H in CaF₂, muonium in MgO and the radicals ZnH, GaO and InO, HSE06's median miss was 5%, with eight within 30%, which passes our bars of 15% and three quarters. r²SCAN's was 5%, and LAK's 6%. But the only Ga and In among them, in GaO and InO, were 46 and 68% too small in HSE06, 30 and 44% in r²SCAN, and 10 and 12% in LAK. We found no measured coupling of a vacancy, or in a film.", "series": "Hyperfine couplings: oxygen vacancies in amorphous In–Ga–Zn oxide (In:Ga:Zn = 2:1:3)", "cell": {"name": "cell 5, site 88, from a later search", "atoms_with_no_defect": "In24 Ga12 Zn36 O90", "side_Å": 12.71, "film's_density_g/cm³": 6.06}, "charge": "+1", "metals_about_the_vacant_site_in_the_perfect_film": "InZn2", "atoms_within_4_Å_of_the_defect_or_described_below,_by_their_numbers_in_this_cell,_xyz_in_Å": "the vacant site: 0.00 0.00 0.00; Zn 62: 1.17 0.43 -0.89; In 19: 0.75 -0.05 1.83; O 126: 2.25 0.97 0.63; Zn 63: -2.55 0.00 -0.32; O 150: 0.51 1.18 -2.49; O 77: 2.09 -1.22 -1.53; O 117: -2.47 -1.74 0.56; O 138: -2.32 1.94 -0.65; O 139: -0.64 -0.97 2.99; Zn 59: 0.76 -2.62 -1.79; O 89: 0.50 -3.28 0.10; Zn 37: -1.43 1.76 -2.50; O 98: -2.51 -0.15 -2.28; Zn 46: 2.89 -1.82 0.04; O 114: 2.63 -1.32 2.02; O 159: 0.43 1.56 3.22; Ga 30: -1.39 -3.36 0.46; Zn 64: -1.94 -1.96 -2.45; Ga 25: -1.65 3.43 0.23; O 160: -0.19 -1.93 -3.34; Zn 68: -2.47 -1.47 2.60; Zn 36: 0.61 -0.21 -3.89; O 91: 0.11 3.94 0.22; In 15: -0.35 -0.37 4.96; Zn 57: 3.74 1.72 -0.41", "about_this_form": ["In r²SCAN this form's highest filled level lies over the conduction edge or within 0.6 eV of it, so in a larger cell the band may take its electrons."], "electrons": "one more than O²⁻, OH⁻, H⁻ and H₂ need", "spin's_spread": {"r²SCAN": 0.06, "LAK": 0.054, "HSE06": 0.045}, "atom_with_the_most_spin_in_its_sphere": {"r²SCAN": "In 19", "LAK": "In 19", "HSE06": "In 19"}, "nuclei,_which_are_any_H_and_the_atoms_with_the_most_spin_or_contact_density": [{"nucleus": "¹¹⁵In of atom 19", "neighbours": "O at 2.03, 2.16, 2.18 and 2.27 Å; nearest metal Zn at 2.80 Å", "from_the_defect_Å": 1.98, "in_the_perfect_film": "O at 2.04, 2.04, 2.15, 2.20 and 2.26 Å; nearest metal In at 3.16 Å", "moved_from_there_Å": 0.09, "spin_in_s,_p_and_d": {"r²SCAN": "0.066 0.047 0.015", "LAK": "0.070 0.055 0.014", "HSE06": "0.082 0.050 0.017"}, "isotropic_coupling_MHz": {"r²SCAN": 2050, "LAK": 2058, "HSE06": 2306}, "principal_values_MHz": {"r²SCAN": [1993, 2000, 2158], "LAK": [1993, 1999, 2181], "HSE06": [2242, 2247, 2428]}}, {"nucleus": "¹⁷O of atom 126", "neighbours_(and_how_many_O_each_metal_has)": "Zn at 1.95 Å (3 O), Zn at 1.96 Å (4 O), In at 2.18 Å (4 O)", "from_the_defect_Å": 2.54, "in_the_perfect_film": "Zn at 1.98 Å (4 O), In at 2.15 Å (5 O), In at 2.20 Å (5 O), In at 2.27 Å (6 O)", "moved_from_there_Å": 0.9, "spin_in_s,_p_and_d": {"r²SCAN": "0.013 0.104 0.000", "LAK": "0.013 0.108 0.000", "HSE06": "0.014 0.110 0.000"}, "isotropic_coupling_MHz": {"r²SCAN": -114, "LAK": -118, "HSE06": -122}, "principal_values_MHz": {"r²SCAN": [-94, -94, -154], "LAK": [-99, -99, -155], "HSE06": [-100, -101, -165]}}, {"nucleus": "¹⁷O of atom 139", "neighbours_(and_how_many_O_each_metal_has)": "Zn at 1.93 Å (5 O), In at 2.03 Å (4 O), In at 2.08 Å (5 O)", "from_the_defect_Å": 3.21, "in_the_perfect_film": "Zn at 1.93 Å (4 O), In at 2.04 Å (5 O), In at 2.07 Å (6 O)", "moved_from_there_Å": 0.05, "spin_in_s,_p_and_d": {"r²SCAN": "0.006 0.064 0.000", "LAK": "0.006 0.069 0.000", "HSE06": "0.007 0.065 0.000"}, "isotropic_coupling_MHz": {"r²SCAN": -51.1, "LAK": -53.0, "HSE06": -53.5}, "principal_values_MHz": {"r²SCAN": [-38.5, -39.1, -75.5], "LAK": [-40.9, -41.0, -77.1], "HSE06": [-40.4, -41.0, -79.0]}}, {"nucleus": "⁶⁷Zn of atom 62", "neighbours": "O at 1.89, 1.95 and 1.99 Å; nearest metal In at 2.80 Å", "from_the_defect_Å": 1.53, "in_the_perfect_film": "O at 1.88, 1.99, 2.00 and 2.03 Å; nearest metal Zn at 2.76 Å", "moved_from_there_Å": 0.42, "spin_in_s,_p_and_d": {"r²SCAN": "0.015 0.022 0.017", "LAK": "0.015 0.024 0.017", "HSE06": "0.017 0.024 0.016"}, "isotropic_coupling_MHz": {"r²SCAN": 66.7, "LAK": 63.9, "HSE06": 70.6}, "principal_values_MHz": {"r²SCAN": [58.4, 63.4, 78.3], "LAK": [54.8, 59.6, 77.2], "HSE06": [62.4, 66.6, 82.8]}}, {"nucleus": "⁶⁷Zn of atom 57", "neighbours": "O at 1.92, 1.95, 1.96 and 2.03 Å; nearest metal Zn at 2.87 Å", "from_the_defect_Å": 4.13, "in_the_perfect_film": "O at 1.90, 1.90, 1.98 and 2.09 Å; nearest metal Zn at 2.91 Å", "moved_from_there_Å": 0.47, "spin_in_s,_p_and_d": {"r²SCAN": "0.006 0.006 0.005", "LAK": "0.006 0.006 0.004", "HSE06": "0.007 0.007 0.003"}, "isotropic_coupling_MHz": {"r²SCAN": 28.9, "LAK": 27.0, "HSE06": 28.4}, "principal_values_MHz": {"r²SCAN": [26.7, 27.8, 32.2], "LAK": [24.8, 25.8, 30.2], "HSE06": [26.4, 27.2, 31.5]}}, {"nucleus": "¹¹⁵In of atom 15", "neighbours": "O at 2.08, 2.08, 2.12, 2.15 and 2.33 Å; nearest metal Ga at 3.00 Å", "from_the_defect_Å": 4.99, "in_the_perfect_film": "O at 2.07, 2.10, 2.16, 2.22, 2.29 and 2.48 Å; nearest metal Ga at 3.00 Å", "moved_from_there_Å": 0.09, "spin_in_s,_p_and_d": {"r²SCAN": "0.003 0.001 0.000", "LAK": "0.003 0.001 0.000", "HSE06": "0.003 0.001 0.000"}, "isotropic_coupling_MHz": {"r²SCAN": 103, "LAK": 84, "HSE06": 92}, "principal_values_MHz": {"r²SCAN": [101, 102, 107], "LAK": [81, 82, 88], "HSE06": [90, 90, 97]}}], "ESR_pattern's_standard_deviation_mT": {"whole": {"r²SCAN": 211.4, "LAK": 211.9, "HSE06": 237.3}, "without_the_nucleus_that_adds_most": {"r²SCAN": 19.7, "LAK": 15.0, "HSE06": 15.8}}, "run_times": ["r²SCAN single point with spin, and hyperfine couplings, in VASP (161 atoms): 2,915 s on 16 vCPUs (AMD EPYC).", "LAK single point with spin, and hyperfine couplings, in VASP (161 atoms): 2,729 s on 16 vCPUs (AMD EPYC).", "HSE06 single point with spin, and hyperfine couplings, in VASP (161 atoms): 4,900 s on 32 vCPUs (Intel Xeon)."]}